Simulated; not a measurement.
{"formula": "Ca3Sb2", "space_group": "P-3m1", "property": "electronic permittivity and Born charges", "method": {"name": "HSE06 perturbation theory, with the ions held, on the structure from r²SCAN+rVV10", "program": "dft", "known_error": "In our tests of HSE06 on 19 crystals without moments, the electronic permittivity was typically 2% from the measured one, and at worst 35% too low."}, "notes": ["The indices and the reflectance, at normal incidence, hold well below the gap and above the vibrations, and the polarisability is by Clausius and Mossotti's relation. A single permittivity is a mean over directions, and the single index and the reflectance follow from the mean electronic permittivity. The principal indices are listed lowest first, and the birefringence is their spread.", "Tensors have x along a and y in the plane of a and b, and a Born tensor is that of the atom at its site's listed position, with a row for each direction of the field. An element's sites are numbered in the structure's order.", "The structure's stability wasn't tested in HSE06.", "The values leave out spin–orbit coupling.", "The remaining notes are on the crystal's structure and ground state.", "Without spin–orbit coupling, a narrow gap in r²SCAN+rVV10 of a compound of Sb, Te, Hg or Tl can be too wide as well as too narrow."], "caution": "Some of these results are doubtful; see the notes after them.", "structure": {"cell": {"a": 5.123, "c": 7.342}, "sites": [["Ca", "1a", 0, 0, 0], ["Ca", "2d", "1/3", "2/3", 0.337], ["Sb", "2d", "1/3", "2/3", 0.7779]], "relaxed_in": "r²SCAN+rVV10", "starting_structure": "a guess, made by putting other elements into another crystal's structure, and relaxing or resizing it with learned potentials"}, "values": {"electronic_permittivity": 7.7, "refractive_index": 2.78, "principal_refractive_indices": [2.737, 2.737, 2.851], "birefringence": 0.115, "reflectance_below_the_gap": 0.221, "electronic_polarisability_Å3_per_formula_unit": 27.5, "electronic_permittivity_tensor": [[7.49, 0, 0], [0, 7.49, 0], [0, 0, 8.13]], "born_charges_e": [{"site": "Ca1", "mean": 2.18, "tensor": [[2.57, 0, 0], [0, 2.57, 0], [0, 0, 1.41]]}, {"site": "Ca2", "mean": 1.95, "tensor": [[1.78, 0, 0], [0, 1.78, 0], [0, 0, 2.29]]}, {"site": "Sb", "mean": -3.04, "tensor": [[-3.06, 0, 0], [0, -3.06, 0], [0, 0, -3.0]]}]}, "ground_state": {"method": "r²SCAN+rVV10", "program": "dft", "energy_above_hull_meV_per_atom": 31, "magnetic_order": "none"}, "notes_on_the_results": {"notes": ["Where the gap without exact exchange is narrow or closed, as it is here, HSE06's electronic permittivity can be far off.", "The remaining notes are on the crystal's structure and ground state.", "Another structure of this formula, one built by analogy with a form of Ca₂CdSb₂, in space group Pnma, lies 28 meV per atom below the crystal."]}, "run_times": {"this_property": ["HSE06 single point (5 atoms, 36 k-points): 6 s on 16 vCPUs (Intel Xeon).", "HSE06 DFPT permittivity and Born charges with their ground state (5 atoms, 36 k-points, further k-points of its own for the field's response): 69 s on 16 vCPUs (AMD EPYC).", "Together these used 20 vCPU-minutes."]}}